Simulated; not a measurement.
{"formula": "NiRhGe2", "space_group": "Pmc2_1", "property": "orbital make-up of the electronic states", "method": {"name": "r²SCAN, with Löwdin's projections of the states", "program": "our DFT code", "known_error": "In our tests on 61 crystals, our DFT code and VASP agreed within 0.05 eV on a centre and 1 point on a share nine times in ten, but another choice of orbitals often changes a share by 10 to 60% of itself, and typically moves a centre by 0.1 eV, or by 0.3 for an early metal's d and 0.7 for a metal's p."}, "notes": ["Our DFT code projects the states on free atoms' orbitals, made orthogonal by Löwdin's method, and our own script averages over energy, so counts and shares are approximate.", "A shell's centre is the mean energy of the middle 80% of its filled states, over all its element's atoms, and its marks are the means around their 10% and 90% points. Its count includes its share of the bonds, so a formally empty shell has one too.", "Energies are from the Fermi level, and states are counted down to −12 eV, or −17 for Ge 4s and Ge 4p. A shell may have gaps between its marks, so its centre is a mean and needn't be a level. Weight in a distant band can pull a mark far out, and the centre too.", "Densities of states are of both spins, and are converged to about 5%, except beside narrow peaks and in dips. Those at the Fermi level are averaged over about 0.1 eV, so beside a steep edge they take in its tail.", "The rest of the states lies in shells that aren't named, such as most elements' outer s, or in no orbital, as between the atoms. Most metals' empty p shells aren't projected on, so their neighbours' counts and shares take in part of that weight."], "values": {"filled_shells": {"Ni 3d": {"electrons_per_atom": 8.9, "centre_eV": -2.26, "lower_mark_eV": -3.8, "upper_mark_eV": -1.2}, "Rh 4d": {"electrons_per_atom": 8.4, "centre_eV": -2.93, "lower_mark_eV": -5.5, "upper_mark_eV": -1.1}, "Ge 4s": {"electrons_per_atom": 1.4, "centre_eV": -9.05, "lower_mark_eV": -11.5, "upper_mark_eV": -3.9}, "Ge 4p": {"electrons_per_atom": 2.7, "centre_eV": -3.89, "lower_mark_eV": -7.8, "upper_mark_eV": -1.1}}, "states_at_the_fermi_level_per_eV_per_atom": 0.36, "mean_states_per_eV_per_atom_in_ranges_from_the_fermi_level": {"−1.5 to 0 eV": 0.75, "−0.3 to 0 eV": 0.38, "0 to 0.3 eV": 0.31, "0 to 1.5 eV": 0.29}, "shares_at_the_fermi_level_percent": {"Rh 4d": 32, "Ge 4p": 29, "Ni 3d": 29, "Ge 4s": 7, "the rest": 5}, "states_at_the_fermi_level_per_eV_per_atom_of_its_element": {"Ni 3d": 0.41, "Rh 4d": 0.45, "Ge 4s": 0.047, "Ge 4p": 0.21}}, "structure": {"cell": {"a": 3.37, "b": 6.106, "c": 5.529}, "sites": [["Ni", "2a", 0, 0.0514, 0], ["Rh", "2b", 0.5, 0.4401, 0.0053], ["Ge", "2a", 0, 0.3162, 0.3136], ["Ge", "2b", 0.5, 0.1665, 0.6901]], "relaxed_in": "r²SCAN", "starting_structure": "a calculated one from the Open Quantum Materials Database"}, "ground_state": {"method": "r²SCAN", "program": "our DFT code", "energy_above_hull_meV_per_atom": 0, "magnetic_order": "none"}, "notes_on_the_results": {"notes": ["Within 1.5 eV of the Fermi level the density of states, per eV and atom and averaged over about 0.1 eV, is highest (1.95) at −1.45 eV. Within 1.5 eV of the Fermi level it is lowest (0.25) at +0.50 eV."]}, "run_times": {"this_property": ["Our DFT code, r²SCAN single point with density of states (8 atoms, 462 k-points, 2,508-point k-mesh for the density of states): 48 s on 16 vCPUs (Intel Xeon)."]}}